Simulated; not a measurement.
{"formula": "HfSe3", "space_group": "P2_1/m", "property": "point defect", "of": {"defect": "Hf vacancy"}, "method": {"name": "HSE06 supercell at one k-point, with the atoms held where r²SCAN+rVV10 left them after a search in PBEsol, and corrected for its size", "program": "VASP 6.6.1, with our DFT code for the band gap and the permittivities, and pydefect 0.10.1 for the correction", "known_error": "This sort of defect wasn't checked systematically, but donors' levels deeper than 0.1 eV were 0.3 eV from measured ones on average, and anion vacancies' 0.5 eV."}, "notes": ["Charges from +2 to −4 were calculated, in a supercell of 48 atoms whose images lie 10.3 Å apart. There, at one mean-value k-point, away from Γ, VASP relaxed 20 defect structures with PBEsol, and then, with r²SCAN+rVV10, the best at each charge that the defect held. A relaxation stops, often at its first step in the second functional, once it is predicted to gain under 4 meV more in the first or 8 meV in the second, and that gain is counted. One that runs out of steps may have up to 50 meV left. The size correction (after Kumagai and Oba) uses a static permittivity of 6.7 to 16.5 by axis.", "The remaining notes are on the crystal's structure and ground state.", "With spin–orbit coupling a gap in r²SCAN+rVV10 is usually too narrow, so it needn't be nearer the real one than the gap without."], "caution": "Some of these results are doubtful; see the notes after them.", "values": {"host_band_gap_eV": 0.94, "stable_charges": null, "transition_levels": [{"charges": "-1/-2", "above_valence_band_eV": null, "below_conduction_band_eV": null}]}, "structure": {"cell": {"a": 5.404, "b": 3.726, "c": 9.464, "beta": 97.66}, "sites": [["Hf", "2e", 0.214, 0.25, 0.3435], ["Se", "2e", 0.047, 0.25, 0.8259], ["Se", "2e", 0.6117, 0.25, 0.8307], ["Se", "2e", 0.7372, 0.25, 0.4469]], "relaxed_in": "r²SCAN+rVV10", "starting_structure": "a calculated one from the Materials Project"}, "ground_state": {"method": "r²SCAN+rVV10", "program": "our DFT code", "energy_above_hull_meV_per_atom": 0, "magnetic_order": "none"}, "notes_on_the_results": {"notes": ["VASP then ran HSE06 on five of the defect's structures and on the perfect cell, with the atoms held. Those are the states that were stable in r²SCAN or might become so, and the hybrid hasn't tested any other charge. The valence-band top is the perfect cell's highest level, moved by r²SCAN's step from its k-point to the true top, and the gap of 0.9 eV is HSE06's by our DFT code. These values leave out spin–orbit coupling, which narrows the ground state's gap by 0.11 eV.", "The study in r²SCAN has these doubts. A separate search, for the crystal's neutral vacancies, which our DFT code relaxed from a learned potential's guesses, found this defect lower, with a formation energy at the valence-band top of 1.54 eV at a charge of 0. So which charges are stable isn't settled, nor is any level or energy that this undercuts. The hybrid ran only on its structures, so a level beside a charge of 0, −1 and −2 isn't settled here either.", "A carrier is widely spread in the hybrid. In so small a cell its exchange with itself and the size correction then make its level too deep, so that isn't settled. In our tests such acceptors came out 0.15 to 0.35 eV deeper than measured.", "A charge of +1 isn't counted, since its last carriers are probably the band's own, which only so small a cell holds near the defect.", "As the Fermi level rises through the gap, the defect's charge seems to go from +1 to −1, then −2. (+1/−1) isn't settled, and came out 0.20 eV above the valence-band top and 0.75 eV below the conduction-band bottom. It takes more than one electron at once, but there the charge 0 lies 0.04 eV higher, so near that a negative U isn't shown. (−1/−2) isn't settled, and came out 0.86 eV above the valence-band top and 0.08 eV below the conduction-band bottom.", "Counting from the valence-band top, the study from r²SCAN+rVV10's energies, in the same gap, has (0/−1) at 0.20 eV; (−1/−2) at 0.57 eV. Not all of that study's levels are settled.", "At a charge of −1, with one unpaired electron and 75% of the atoms' spin on six Se, its 8 nearest Se (at first 2.71 to 2.88 Å away) move by up to 0.3 Å outwards. At a charge of +1, with one unpaired electron and 70% of the atoms' spin on four Se, its 8 nearest Se (at first 2.71 to 2.88 Å away) move by up to 0.3 Å outwards and 0.4 Å inwards. At a charge of −2, its 8 nearest Se (at first 2.71 to 2.88 Å away) move by up to 0.3 Å outwards.", "At a charge of +1 and −1 a carrier has a wide orbital, which in so small a cell gains up to 0.12 eV too much by exchange with itself, so it may be bound that much less.", "That near the conduction-band bottom, and at so high a charge, (−1/−2) may not lie in the gap at all, given the error of the correction for the cell's size.", "The remaining notes are on the crystal's structure and ground state.", "At its size, the gap in r²SCAN+rVV10 is typically 20 to 40% too narrow, by our tests, and can be under half the real one."]}, "run_times": {"this_property": ["Our DFT code, r²SCAN single point, 2 runs (8 atoms): 7 s (48 k-points) and 14 s (210 k-points) on 4 vCPUs (AMD EPYC).", "Our DFT code, r²SCAN single point with band energies (8 atoms, 126 k-points, bands at 191 k-points): 7 s on 16 vCPUs (AMD EPYC).", "Our DFT code, r²SCAN single point with band energies, 3 runs (8 atoms): from 10 s (126 k-points, bands at 19 k-points) to 12 s (126 k-points, bands at 24 k-points) on 4 vCPUs (AMD EPYC), summing to 33 s.", "Our DFT code, HSE06 single point with band energies (8 atoms, 80 k-points, bands at 4 k-points): 2.0 min on 16 vCPUs (Intel Xeon).", "Our DFT code, r²SCAN DFPT Γ-point phonons, permittivity and Born charges with their ground state (8 atoms, 126 k-points, 840-point k-mesh for the density and further k-points of its own for the field's response): 11 min on 16 vCPUs (AMD EPYC).", "pydefect, finite-size charge corrections, 27 runs: 2 to 3 s each on 4 vCPUs (AMD EPYC), summing to 55 s.", "Its runs, timed or not, include those on the perfect crystal, and the semilocal search for the defect's structures."]}}